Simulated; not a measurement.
{"formula": "CaMg6Si2", "space_group": "P4/mmm", "property": "electric field gradients and quadrupole couplings", "method": {"name": "r²SCAN", "program": "dft", "known_error": "In our tests on 74 crystals, 83 quadrupole couplings of various elements lay typically 10% from the measured ones, and within 25% four times in five, though small ones can be far off."}, "notes": ["The gradients are for atoms at rest. Vzz is the tensor's principal value of largest size. A coupling is the size of eQVzz/h, for the isotope's tabulated quadrupole moment Q (Stone, IAEA, INDC(NDS)-0833, 2021). A site's number counts its element's sites in the structure's order."], "caution": "Some of these results are doubtful; see the notes after them.", "structure": {"cell": {"a": 4.368, "c": 10.324}, "sites": [["Ca", "1a", 0, 0, 0], ["Mg", "1b", 0, 0, 0.5], ["Mg", "1d", 0.5, 0.5, 0.5], ["Mg", "4i", 0, 0.5, 0.2727], ["Si", "2h", 0.5, 0.5, 0.1159]], "relaxed_in": "r²SCAN", "starting_structure": "a calculated one from the Alexandria database"}, "values": {"sites": {"Ca": {"Vzz_1e21_V_per_m2": 0.19, "asymmetry": 0.0, "isotope": "43Ca", "quadrupole_coupling_size_MHz": 0.183, "highest_NQR_line_MHz": 0.039}, "Mg1": {"Vzz_1e21_V_per_m2": -0.4, "asymmetry": 0.0, "Vzz_axis": "along c", "isotope": "25Mg", "quadrupole_coupling_size_MHz": 1.91, "highest_NQR_line_MHz": 0.574}, "Mg2": {"Vzz_1e21_V_per_m2": -0.26, "asymmetry": 0.0, "Vzz_axis": "along c", "isotope": "25Mg", "quadrupole_coupling_size_MHz": 1.25, "highest_NQR_line_MHz": 0.376}, "Mg3": {"Vzz_1e21_V_per_m2": 0.84, "asymmetry": 0.7, "Vzz_axis": "at right angles to c", "isotope": "25Mg", "quadrupole_coupling_size_MHz": 4.06, "highest_NQR_line_MHz": 1.13}, "Si": {"Vzz_1e21_V_per_m2": 1.83, "asymmetry": 0.0}}}, "ground_state": {"method": "r²SCAN", "program": "dft", "energy_above_hull_meV_per_atom": 66, "magnetic_order": "none"}, "notes_on_the_results": {"notes": ["At Mg2, a coarser mesh of k-points changes the gradient by 12%.", "At Ca and Si, a coarser mesh of k-points may change the gradient by up to a quarter, or by 0.04 × 10²¹ V/m² where it is small."]}, "run_times": {"this_property": ["r²SCAN single point with electric field gradients (9 atoms, 1,960 k-points): 7 s on 16 vCPUs (AMD EPYC).", "r²SCAN single point with electric field gradients (9 atoms, 968 k-points): 16 s on 4 vCPUs (Intel Xeon).", "Together these used 2.9 vCPU-minutes."]}}